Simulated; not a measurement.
{"material": "amorphous Si₈₂Mg₁₈ oxide", "family": "silicate glasses and oxynitrides", "design": {"base": "Si", "second": "Mg", "second_percent": 18, "third": null, "third_percent": 0, "fourth": null, "fourth_percent": 0, "nitrogen": 0}, "nominal_atomic_percent": {"Mg": 6.38, "O": 64.54, "Si": 29.08}, "method": "The learned potential PET-MAD-S 1.6 cooled 6 melts of about 100 atoms (starting temperature 4000 to 4400 K) at 88 to 96 K/ps, with its pressure corrected to DFT's, to 45% of their starting temperature, and then to 300 K in a few ps. r²SCAN+rVV10 then relaxed each glass's atoms and volume at 0 K. Springs kept the hot anions from pairing. So fast a quench leaves more disorder than a real glass has, and the composition may really crystallise or unmix. VASP then calculated the cells in r²SCAN+rVV10 at one k-point, without spin. A learned potential proposes how the ions follow a strain or a field, and directions in which it slides are pinned. That can leave one cell's modulus a fifth too high. The moduli are Voigt's averages, an upper bound. Neighbours are counted within 1.32 times the cation's usual distance to its three nearest anions, and their means are over the cations. The mean bond length averages each kind of bond's median. The formation energy is from the elements' crystals and molecules, with no correction. The electrons' responses are plain r²SCAN's. The spectrum is of independent electrons on a finer mesh, with the empty bands raised by HSE06's shift. Tauc's line is fitted where α is 30,000 to 200,000 per cm, and no gap is given where it ends well below the cells' lowest transitions. The index is at 633 nm, from ε∞ in a finite field, with that spectrum's dispersion.", "check_against_measurements": {"summary": "Against measurements on dense films and bulk glasses of oxides and oxynitrides, this method's mean error, and its root-mean-square error in a change, were: density 1% low and 5% (45 cases); Young's modulus 18% low and 21% (29 cases); index 1% high and 3% (34 cases); dielectric constant κ 3% low and 37% (76 cases); Tauc gap 13% low and 23% (31 cases, and 1 with no value). Over amorphous materials of all sorts, they were 1% high and 2% for 50 bond lengths, and 1% high and 13% for 53 coordination numbers. No formation energy or thermal conductivity was compared.", "properties": {"density": {"bar": "met", "least_change_taken_as_resolved": "12%"}, "Young's modulus": {"bar": "missed, with an error in a change of 21% (23% among films), against a bar of 11% and 64% for predicting no change", "least_change_taken_as_resolved": "26%"}, "refractive index": {"bar": "missed, with an error in a change of 4.1% among films, against a bar of 3.5% and 19% for predicting no change", "least_change_taken_as_resolved": "7%"}, "dielectric constant κ": {"bar": "missed, with an error in a change of 37% (45% among films), against a bar of 15% and 90% for predicting no change", "least_change_taken_as_resolved": "57%"}, "Tauc gap": {"bar": "missed, with an error in a change of 23%, against a bar of 9% and 39% for predicting no change", "least_change_taken_as_resolved": "26%"}, "mean bond length": {"bar": "missed, with an error in a change of 2.7% among films, against a bar of 2% and 22% for predicting no change", "least_change_taken_as_resolved": "4%"}, "mean coordination number": {"bar": "missed, with an error in a change of 13% (15% among films), against a bar of 10% and 69% for predicting no change", "least_change_taken_as_resolved": "17%"}}}, "density_g_per_cm3": {"mean": 2.373, "standard_error": 0.043, "cells": 6}, "youngs_modulus_gpa": {"mean": 73.447, "standard_error": 4.839, "cells": 6}, "refractive_index": {"mean": 1.504, "standard_error": 0.013, "cells": 4}, "static_dielectric_constant": {"mean": 4.669, "standard_error": 0.167, "cells": 4}, "tauc_gap_ev": {"mean": 6.744, "standard_error": 0.095, "cells": 4}, "mean_coordination": {"mean": 4.099, "standard_error": 0.02, "cells": 6}, "mean_bond_length_angstrom": {"mean": 1.704, "standard_error": 0.003, "cells": 6}, "formation_energy_ev_per_atom": {"mean": -2.957, "standard_error": 0.005, "cells": 6}, "neighbours": {"Mg": {"O": {"number": 4.526, "median_distance_angstrom": 2.036}}, "O": {"Mg": {"number": 0.446, "median_distance_angstrom": 2.036}, "Si": {"number": 1.806, "median_distance_angstrom": 1.622}}, "Si": {"O": {"number": 4.006, "median_distance_angstrom": 1.622}}}, "spectrum": {"note": "Near and below the gap it includes the defect states that so fast a quench leaves.", "photon_energy_ev": [5.7, 6.2, 6.7, 7.2, 7.7, 8.2, 8.7, 9.2, 9.7], "epsilon_2": [0.0, 0.009, 0.038, 0.076, 0.131, 0.242, 0.402, 0.579, 0.774]}, "notes_on_the_results": {"remarks": ["HSE06's highest filled and lowest empty levels at Γ, which may be a defect's, lie 5.82, 5.88, 6.04, 5.73 eV apart in the cells. It puts the six levels on each side of the gap 1.14 eV further apart, on average, than r²SCAN does.", "Tauc's line is fitted to the cells' mean r²SCAN spectrum of independent electrons, raised by that much, where α is 30,000 to 200,000 cm⁻¹. α first reaches 10,000 cm⁻¹ at 6.85 eV and 100,000 cm⁻¹ at 8.70 eV.", "The cells' own indices are 1.494, 1.501, 1.481, 1.540, and those cells' mean density is 2.385 g/cm³."]}, "run_times": ["melt and quench on the learned potential PET-MAD-S 1.6 (with VASP's single points, to correct its pressure), 6 runs (99 to 101 atoms): 4,649 to 6,732 s each on 4 vCPUs (AMD EPYC).", "r²SCAN+rVV10 relaxation in VASP, 6 runs (99 to 101 atoms): 241 to 576 s each on 16 vCPUs (AMD EPYC, Intel Xeon).", "r²SCAN response to a field in VASP, 4 runs (99 to 101 atoms): 659 to 1,936 s each on 16 vCPUs (AMD EPYC, Intel Xeon).", "r²SCAN response to a field in VASP (again, by damped steps, as the Born charges had missed their sum rule), 3 runs (99 to 101 atoms): 1,239 to 2,144 s each on 16 vCPUs (AMD EPYC).", "r²SCAN+rVV10 force constants in VASP, 4 runs (99 to 101 atoms): 492 to 741 s each on 16 vCPUs (AMD EPYC).", "r²SCAN+rVV10 elastic constants in VASP, 6 runs (99 to 101 atoms): 661 to 1,291 s each on 16 vCPUs (AMD EPYC, Intel Xeon).", "HSE06 levels in VASP, 4 runs (99 to 101 atoms): 116 to 152 s each on 16 vCPUs (AMD EPYC).", "r²SCAN optical spectrum in VASP, 4 runs (99 to 101 atoms): 326 to 688 s each on 16 vCPUs (AMD EPYC, Intel Xeon)."]}